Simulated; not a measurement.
{"formula": "C5H3N3O5", "space_group": "Pna2_1", "property": "electric field gradients and quadrupole couplings", "method": {"name": "r²SCAN+rVV10", "program": "dft", "known_error": "In our tests on 74 crystals, 83 quadrupole couplings of various elements lay typically 10% from the measured ones, and within 25% four times in five, though small ones can be far off."}, "notes": ["The gradients are for atoms at rest. Vzz is the tensor's principal value of largest size. A coupling is the size of eQVzz/h, for the isotope's tabulated quadrupole moment Q (Stone, IAEA, INDC(NDS)-0833, 2021). A site's number counts its element's sites in the structure's order.", "Our tests had no ²H, and no ¹⁴N in a molecule. Where water or a CH₃, NH₃ or NH₄ group turns, a measured coupling is an average, and can be far smaller.", "The remaining notes are on the crystal's structure and ground state.", "In a crystal of molecules, the gap in r²SCAN+rVV10 was typically 35 to 45% narrower than by G₀W₀ in our tests."], "caution": "Some of these results are doubtful; see the notes after them.", "structure": {"cell": {"a": 12.254, "b": 9.68, "c": 5.326}, "sites": [["C", "4a", 0.029, 0.2283, 0], ["C", "4a", 0.0998, 0.3384, 0.014], ["C", "4a", 0.1191, 0.1423, 0.6257], ["C", "4a", 0.1845, 0.3528, 0.841], ["C", "4a", 0.1945, 0.2567, 0.6531], ["H", "4a", 0.0121, 0.9448, 0.3176], ["H", "4a", 0.0374, 0.7874, 0.6317], ["H", "4a", 0.2413, 0.4386, 0.8536], ["O", "4a", 0.0131, 0.4082, 0.3709], ["O", "4a", 0.116, 0.054, 0.4602], ["O", "4a", 0.1534, 0.5261, 0.2461], ["O", "4a", 0.1478, 0.8624, 0.0189], ["O", "4a", 0.2178, 0.7043, 0.7817], ["N", "4a", 0.0416, 0.1367, 0.818], ["N", "4a", 0.0877, 0.4314, 0.2224], ["N", "4a", 0.2178, 0.7747, 0.9728]], "relaxed_in": "r²SCAN+rVV10", "starting_structure": "a measured one from the Crystallography Open Database"}, "values": {"sites": {"C1": {"Vzz_1e21_V_per_m2": 4.12, "asymmetry": 0.81}, "C2": {"Vzz_1e21_V_per_m2": 2.56, "asymmetry": 0.49}, "C3": {"Vzz_1e21_V_per_m2": 2.6, "asymmetry": 0.98}, "C4": {"Vzz_1e21_V_per_m2": 4.71, "asymmetry": 0.34}, "C5": {"Vzz_1e21_V_per_m2": 2.64, "asymmetry": 0.43}, "H1": {"Vzz_1e21_V_per_m2": 2.85, "asymmetry": 0.15, "isotope": "2H", "quadrupole_coupling_size_MHz": 0.197, "highest_NQR_line_MHz": 0.155}, "H2": {"Vzz_1e21_V_per_m2": 2.63, "asymmetry": 0.05, "isotope": "2H", "quadrupole_coupling_size_MHz": 0.182, "highest_NQR_line_MHz": 0.139}, "H3": {"Vzz_1e21_V_per_m2": 2.57, "asymmetry": 0.02, "isotope": "2H", "quadrupole_coupling_size_MHz": 0.178, "highest_NQR_line_MHz": 0.134}, "O1": {"Vzz_1e21_V_per_m2": -21.8, "asymmetry": 0.73, "isotope": "17O", "quadrupole_coupling_size_MHz": 13.5, "highest_NQR_line_MHz": 3.73}, "O2": {"Vzz_1e21_V_per_m2": -15.1, "asymmetry": 0.34, "isotope": "17O", "quadrupole_coupling_size_MHz": 9.35, "highest_NQR_line_MHz": 2.74}, "O3": {"Vzz_1e21_V_per_m2": -22.2, "asymmetry": 0.68, "isotope": "17O", "quadrupole_coupling_size_MHz": 13.8, "highest_NQR_line_MHz": 3.84}, "O4": {"Vzz_1e21_V_per_m2": -21.4, "asymmetry": 0.77, "isotope": "17O", "quadrupole_coupling_size_MHz": 13.2, "highest_NQR_line_MHz": 3.63}, "O5": {"Vzz_1e21_V_per_m2": -22.8, "asymmetry": 0.62, "isotope": "17O", "quadrupole_coupling_size_MHz": 14.1, "highest_NQR_line_MHz": 3.99}, "N1": {"Vzz_1e21_V_per_m2": -3.15, "asymmetry": 0.9, "Vzz_axis": "at 86° to the line to its nearest atom, an H", "isotope": "14N", "quadrupole_coupling_size_MHz": 1.56, "highest_NQR_line_MHz": 1.52}, "N2": {"Vzz_1e21_V_per_m2": -1.98, "asymmetry": 0.24, "Vzz_axis": "at 62° to its shortest bond (to O)", "isotope": "14N", "quadrupole_coupling_size_MHz": 0.98, "highest_NQR_line_MHz": 0.793}, "N3": {"Vzz_1e21_V_per_m2": -1.74, "asymmetry": 0.31, "Vzz_axis": "at 59° to its shortest bond (to O)", "isotope": "14N", "quadrupole_coupling_size_MHz": 0.86, "highest_NQR_line_MHz": 0.712}}}, "ground_state": {"method": "r²SCAN+rVV10", "program": "dft", "energy_above_hull_meV_per_atom": 563, "magnetic_order": "none"}, "notes_on_the_results": {"notes": ["By Löwdin's projections, N1's p orbital along the axis of Vzz holds 1.43 electrons, and the two across it 1.26 each on average; N2's p orbital along the axis of Vzz holds 1.12 electrons, and the two across it 1.06 each on average; N3's p orbital along the axis of Vzz holds 1.12 electrons, and the two across it 1.06 each on average. These counts move charge from anions to cations, so they compare only between sites with like neighbours, and to about 0.03 electron. In our tests an imbalance of under 0.2 electron followed the gradient poorly.", "Where the asymmetry is near 1, Vzz's sign and axis say little.", "The remaining notes are on the crystal's structure and ground state.", "Its volume ends 7% smaller and its cell's c ends 7% shorter than in the measured structure from which it began. The calculation leaves out thermal and zero-point expansion."]}, "run_times": {"this_property": ["r²SCAN+rVV10 single point with electric field gradients (64 atoms, 60 k-points): 32 s on 16 vCPUs (Intel Xeon).", "r²SCAN+rVV10 single point (64 atoms, 60 k-points): 54 s on 16 vCPUs (Intel Xeon).", "Together these used 23 vCPU-minutes."]}}